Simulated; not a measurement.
{"formula": "CeAu2In4", "space_group": "Pnma", "property": "a calculation that gave no result", "of": {"calculation": "a calculation under pressure"}, "method": {"name": "a calculation under pressure, for the crystal as relaxed in r²SCAN", "program": "The DFT code for the ground state"}, "notes": ["The remaining notes are on the crystal's structure and ground state.", "r²SCAN leaves the 4f electron of trivalent Ce at the Fermi level, which can make an insulator a metal. A partly filled 4f shell has several states in r²SCAN, and a calculation can end in one that is up to 0.1 eV per atom above the lowest.", "r²SCAN can give a metal moments that are too large, or that the real one lacks, and can choose the wrong order."], "caution": "The crystal's structure or ground state is in some doubt; see the notes after the results.", "structure": {"cell": {"a": 18.519, "b": 4.698, "c": 7.47}, "sites": [["Ce", "4c", 0.1406, 0.25, 0.0241], ["Au", "4c", 0.2164, 0.25, 0.5345], ["Au", "4c", 0.4629, 0.25, 0.742], ["In", "4c", 0.0657, 0.25, 0.4817], ["In", "4c", 0.3104, 0.25, 0.2352], ["In", "4c", 0.3155, 0.25, 0.8265], ["In", "4c", 0.4645, 0.25, 0.357]], "relaxed_in": "r²SCAN", "starting_structure": "a measured one from the Crystallography Open Database"}, "ground_state": {"method": "r²SCAN", "program": "dft", "energy_above_hull_meV_per_atom": 0, "magnetic_order": "ferrimagnetic", "kind_of_order_is_decided_in_this_method": false}, "notes_on_the_results": {"notes": ["A strained cell's calculation didn't finish.", "The remaining notes are on the crystal's structure and ground state.", "The magnetic order is undecided, since the lowest states are too close to rank with confidence."]}, "run_times": {"this_calculation": ["r²SCAN relaxation in a fixed cell, with its SCF unconverged (28 atoms, 140 k-points, spin-polarised): 32 min on 16 vCPUs (Intel Xeon).", "r²SCAN relaxation in a fixed cell, unfinished (28 atoms, 140 k-points, spin-polarised): 5.0 h on 32 vCPUs (AMD EPYC).", "Together these used 169 vCPU-hours."]}}